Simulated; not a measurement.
{"formula": "Ba2CuGa3", "space_group": "Pmm2", "property": "magnetic moments under pressure", "method": {"name": "r²SCAN, from cells of slightly less and more volume with the shape and atoms relaxed, at 0 K", "program": "dft", "known_error": "In our tests of r²SCAN on three strongly magnetic metals, the net moment's fall with pressure was within 12% of the measured one in two of them, but three times too small in YFe₂, and in 29 crystals whose d ln m/d ln V was 1 or more, another meta-GGA found no magnetic order in half, and typically differed by a factor of two in the rest."}, "notes": ["The remaining notes are on the crystal's structure and ground state.", "r²SCAN can give a metal moments that are too large, or that the real one lacks, and can choose the wrong order."], "structure": {"cell": {"a": 4.362, "b": 5.004, "c": 7.646}, "sites": [["Ba", "1a", 0, 0, 0], ["Ba", "1c", 0.5, 0, 0.4949], ["Cu", "1b", 0, 0.5, 0.3327], ["Ga", "1b", 0, 0.5, 0.6609], ["Ga", "1d", 0.5, 0.5, 0.1674], ["Ga", "1d", 0.5, 0.5, 0.8306]], "relaxed_in": "r²SCAN", "starting_structure": "a calculated one from the Alexandria database"}, "values": {"log_moment_slope_with_log_volume": -0.5, "hydrostatic_bulk_modulus_GPa": 40.6}, "ground_state": {"method": "r²SCAN", "program": "dft", "energy_above_hull_meV_per_atom": 62, "magnetic_order": "ferromagnetic", "kind_of_order_is_decided_in_this_method": false}, "notes_on_the_results": {"notes": ["With 2% less and more volume (steps of 0.02 in ln V), and the shape and atoms relaxed, in the same magnetic order, the pressure changes by +0.85 and −0.78 GPa, which is a bulk modulus of 40.6 GPa. Each 1% of volume changes a by 0.31%, b by 0.43% and c by 0.27%.", "The integral of the spin density's size, which is 0.20 μB per atom, changes by +0.93% when squeezed and by −1.05% when stretched, so d ln m/d ln V is −0.50. The net moment changes by +0.010 and −0.010 μB per formula unit."]}, "run_times": {"this_property": ["r²SCAN relaxation in a fixed cell, 8 runs (6 atoms, 540 k-points, spin-polarised): from 20 s (2 steps) to 59 s (3 steps) on 16 vCPUs, summing to 4.6 min."]}}